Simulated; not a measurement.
{"formula": "CaLaO(BO3)", "space_group": "Pnma", "property": "relaxed structure and formation energy", "method": {"name": "r²SCAN", "program": "dft", "known_error": "On oxides and halides in our tests, it missed measured formation enthalpies by 0.07 eV per atom and volumes by 1% on average. Its competing phases and elements may have used any of our builds. Put on one zero, their energies agreed within 0.13 meV per atom in nine of ten, but about one magnetic run in fifty ended in another state."}, "notes": ["A learned potential took the relaxation's first steps, and DFT finished it. No distortion of lower symmetry was looked for, except any that an order of spins or orbitals brings, so the crystal may be unstable against one.", "The hull is built from a list of measured and predicted phases of these elements, in the same method. Most of those were relaxed by a learned potential and then loosely by DFT, which in a few left the potential's cell as it was.", "A label such as O1 counts that element's sites, in the structure's order.", "Our list of phases has no other structure of this formula, so none was compared.", "The gap in r²SCAN is typically 20 to 30% too narrow, by our tests."], "values": {"formation_energy_eV_per_atom": -3.297, "energy_above_hull_meV_per_atom": 29, "cohesive_energy_eV_per_atom": 6.66, "band_gap_eV": 4.38, "gap_is_direct": true, "least_direct_gap_eV": 4.38, "density_g_per_cm3": 4.18, "volume_Å3_per_atom": 14.4, "magnetic_order": "none", "dimensions_of_bonding": 3, "is_polar": false, "nearest_neighbours_Å": {"B–O": 1.39, "Ca–O": 2.21, "La–O": 2.32}, "neighbours": {"Ca": "6 O at 2.21 to 2.57 Å [CaO₆ octahedron, uneven bonds, angles 79 to 108°]", "La": "7 O at 2.32 to 2.63 Å", "B": "3 O at 1.39 Å", "O1 and O3": "1 B at 1.39 Å, 2 Ca at 2.41 to 2.57 Å and 1 La at 2.53 to 2.63 Å", "O2": "1 B at 1.39 Å, 1 Ca at 2.38 Å and 2 La at 2.60 Å", "O4": "1 Ca at 2.21 Å and 3 La (2 at 2.32 and 1 at 2.37 Å)"}, "shortest_distances_of_other_pairs_Å": {"Ca–La": 3.69, "La–La": 3.7, "Ca–Ca": 3.79}, "lowest_mixture_of_other_formulas": [{"formula": "Ca3(BO3)2", "space_group": "R-3c", "share_of_atoms": 0.504, "formation_energy_eV_per_atom": -3.146, "structure_is_from": "the Materials Project"}, {"formula": "La26O27(BO3)8", "space_group": "P1", "share_of_atoms": 0.45, "formation_energy_eV_per_atom": -3.533, "structure_is_from": "the Materials Project"}, {"formula": "Ca3La3(BO3)5", "space_group": "P6_3mc", "share_of_atoms": 0.046, "formation_energy_eV_per_atom": -3.271, "structure_is_from": "the Materials Project"}], "energy_above_that_mixture_meV_per_atom": 29}, "structure": {"cell": {"a": 10.615, "b": 3.788, "c": 10.026}, "sites": [["Ca", "4c", 0.0764, 0.25, 0.1904], ["La", "4c", 0.1293, 0.25, 0.5802], ["B", "4c", 0.1875, 0.25, 0.872], ["O", "4c", 0.0621, 0.25, 0.8327], ["O", "4c", 0.2179, 0.25, 0.0065], ["O", "4c", 0.2813, 0.25, 0.7746], ["O", "4c", 0.4938, 0.25, 0.1072]], "relaxed_in": "r²SCAN", "before_relaxation": {"source": "a guess, made by putting other elements into another crystal's structure, and relaxing or resizing it with learned potentials", "space_group": "Pnma", "cell": {"a": 10.625, "b": 3.782, "c": 10.006}, "sites": [["Ca", "4c", 0.0758, 0.25, 0.1927], ["La", "4c", 0.1315, 0.25, 0.5774], ["B", "4c", 0.1859, 0.25, 0.8718], ["O", "4c", 0.0617, 0.25, 0.83], ["O", "4c", 0.2144, 0.25, 0.0069], ["O", "4c", 0.2817, 0.25, 0.7762], ["O", "4c", 0.4906, 0.25, 0.1066]]}}, "notes_on_the_results": {"notes": ["Through its 6 O, Ca shares edges with 2 Ca and 4 La, and corners with 1 La and 5 B. Through its 7 O, La shares edges with 4 Ca, 4 La and 1 B, and corners with 1 Ca and 2 B. Through its 3 O, B shares an edge with 1 La, and corners with 5 Ca and 2 La.", "The formation energy is relative to fcc Ca, double hcp La, α-rhombohedral B and O₂ molecules.", "The relaxed crystal is itself among the listed phases, one built by analogy with a form of CaYBO₄.", "No moments survive from a start with parallel spins.", "The band gap is direct, at Γ."]}, "run_times": {"relaxation_and_ground_state": ["The learned potential PET-MAD, first guess at the structure, which DFT may not use (28 atoms): 15 s on 4 vCPUs (Intel Xeon).", "r²SCAN single point (28 atoms, 24 k-points, spin-polarised): 27 s on 4 vCPUs (AMD EPYC).", "r²SCAN single point (28 atoms, 96 k-points): 11 s on 16 vCPUs (AMD EPYC).", "r²SCAN relaxation (28 atoms, 24 k-points, 7 steps): 15 s on 16 vCPUs (AMD EPYC).", "r²SCAN single point with band energies (28 atoms, 24 k-points, bands at 62 k-points): 21 s on 16 vCPUs (AMD EPYC).", "r²SCAN single point with band energies (28 atoms, 24 k-points, bands at 4 k-points): 16 s on 4 vCPUs (AMD EPYC).", "Together these used 16 vCPU-minutes."]}}